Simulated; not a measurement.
{"material": "amorphous SiO₂/largely crystalline HfO₂ with an oxide layer of 50% C and 50% Y", "family": "dipole layers between amorphous silica and largely crystalline hafnia", "design": {"dopant": "Y", "codopant": "C", "share": 50}, "added_cations_1e14_per_cm2": {"C": 3.63, "Y": 3.63}, "method": "Learned potentials made this structure. NEP89 quenched the two films, and PET-MAD relaxed them, and then, with every mass set to 25 u, melted the middle of the stack at 5000 K, held it at 3200 K for 4.5 ps, cooled it to 1400 K in 9 ps and then to 100 K, and relaxed it. r²SCAN at 500 eV (PAW, Γ point, dipole correction) then relaxed it for up to 12 steps, towards 0.12 eV/Å. Atoms tagged 0 stayed where the potentials put them, and those tagged 2 moved as one body. The undoped stacks' and crystalline oxides' values were calculated beforehand in the DFT code, with the same PAW files. A threshold shift is the vacuum step of a blank, which is the same stack with a layer of HfO₂, less this stack's. In trials with C alone, no chain of bonds joined the silica to the hafnia in 12 of 16 cells. The shift of such a cell is that of two separate faces with the oxide between them, and not of a bonded gate stack. About half of the carbon was free CO₂.", "check_against_measurements": "This method missed its check: for six elements, differences between mean shifts were 0.32 V off, where 0.25 was allowed and predicting no change gives 0.44. That supports a large change's direction, and not its size. The other quantities are unchecked. No measured shift was compared for C. Measured with Y alone, in other stacks: −0.14 V for 0.1 nm of its oxide, and −0.22 V for 0.7 nm (Zheng et al., IEEE Transactions on Electron Devices, 2022).", "limits": "There is no silicon channel, gate metal or fixed charge, and the layer was put at the interface by hand. The potentials have no explicit long-range electrostatics. PET-MAD's energies favour large dipoles more than r²SCAN's do, so it probably exaggerates differences between layers. The slab's free faces can set its gap. The melt's height is fixed by an assumed volume for each oxide, which the added thickness mostly repeats.", "note": "This is one small glass. Its step scatters from glass to glass by 0.6 to 1.2 V, depending on the layer, so only the mean of many is a prediction. A state's shares are as the DFT code divides it among the atoms, and another division would give other shares.", "zero_of_the_shifts": "The blank only adds HfO₂ to HfO₂, which should shift nothing, yet its vacuum step lies 0.26 ± 0.05 V from that of the stack with no layer, for an unknown cause. So the zero of these shifts is unsure by about that much, and those from the blank were mostly more negative than the measured ones.", "threshold_shift_of_all_cells_V": {"mean": -0.481, "standard_error": 0.088, "cells": 124, "mean_from_the_stack_with_no_layer": -0.215}, "r2SCAN": {"vacuum_step_hafnia_less_silica_eV": -1.293, "slab_gap_eV": 3.852, "highest_filled_state_shares": {"Si": 0.02, "O": 0.96, "Hf": 0.01, "C": 0.0, "Y": 0.01}, "lowest_empty_state_shares": {"Si": 0.0, "O": 0.4, "Hf": 0.6, "C": 0.0, "Y": 0.0}, "threshold_shift_V": -0.312, "largest_force_left_eV_per_angstrom": 0.484, "dopants": {"C": {"effective_coordination_number": 2.63, "oxygen_bond_angstrom": 1.25, "share_of_its_oxygens_on_Si": 0.18, "share_of_its_oxygens_on_Hf": 0.55}, "Y": {"effective_coordination_number": 4.69, "oxygen_bond_angstrom": 2.225, "share_of_its_oxygens_on_Si": 0.45, "share_of_its_oxygens_on_Hf": 0.55}}, "Si_O_Si_bridges": 43, "oxygens_on_one_Si": 10, "O_O_bonds": 0}, "structure_from_the_learned_potentials": {"cell_angstrom": [10.5, 10.5, 30.0], "elements": "Si Si O O Si O O Si O Si Si Si O O O O Si Si O O O O Si O O O O O Si O Si O O O O O Si O Si O Si O O O O O O O O O Si O Si Si Si Si O Si O O O O O Si Si O O O O O O Si O Hf O Hf O O O O O O O O O Hf O Hf Hf O O O O O O Hf Hf O Hf Hf O O O O O O Hf Hf O Hf Hf Hf O O Hf O Hf O O Hf O Hf O O Hf Hf O Hf O O O O O O Hf O O O O Hf O Hf O O O C O O C O O O O C O O O O C Y O O Y Y Y O", "tags": "0110000100011010001011010101101001010110101110000001011100011110110101012221211111212112122112121111211222211121222122222222121122211122112211111111111111111111111111", "positions_angstrom": [[4.136, 7.156, 6.412], [6.554, 9.484, 12.059], [7.817, 2.128, 10.703], [8.192, 3.64, 8.731], [0.783, 10.255, 6.064], [3.46, 0.611, 9.096], [5.888, 6.121, 8.631], [4.13, 7.534, 12.024], [10.328, 5.417, 8.009], [1.398, 2.364, 6.558], [1.23, 7.497, 5.983], [9.481, 5.44, 12.508], [7.711, 8.861, 11.05], [1.045, 3.868, 6.134], [2.733, 0.452, 11.909], [9.166, 0.664, 8.929], [3.33, 0.616, 7.489], [4.938, 7.411, 9.028], [4.418, 6.157, 12.866], [4.761, 0.127, 6.95], [6.919, 1.915, 13.033], [8.844, 4.512, 11.326], [5.347, 4.935, 7.609], [4.905, 3.995, 13.016], [4.253, 4.158, 8.518], [7.257, 9.859, 13.463], [7.31, 9.97, 7.165], [1.37, 6.73, 9.966], [8.99, 7.889, 11.039], [4.71, 5.647, 6.293], [8.736, 3.34, 10.239], [0.608, 2.029, 7.939], [0.932, 1.259, 5.429], [1.045, 0.556, 10.113], [3.703, 7.352, 7.971], [2.775, 2.685, 10.294], [5.804, 9.42, 7.234], [5.379, 2.714, 10.636], [0.485, 8.875, 16.137], [8.168, 1.87, 6.784], [0.008, 1.472, 9.304], [9.794, 10.191, 6.661], [5.99, 0.272, 11.26], [5.246, 8.591, 12.479], [2.516, 7.842, 12.173], [0.265, 6.257, 5.54], [1.03, 7.616, 7.613], [5.348, 8.243, 6.165], [2.071, 10.156, 7.083], [5.714, 8.797, 8.737], [7.937, 3.423, 7.157], [10.239, 2.769, 10.198], [8.584, 0.428, 7.408], [2.606, 1.045, 10.439], [4.122, 3.554, 10.07], [1.186, 7.169, 11.511], [6.418, 3.913, 6.98], [10.377, 4.962, 6.447], [2.784, 7.264, 5.556], [4.36, 7.339, 10.475], [0.034, 8.422, 11.572], [2.374, 2.27, 17.908], [9.482, 0.772, 13.205], [0.256, 6.779, 8.778], [6.457, 1.815, 11.474], [8.633, 6.806, 12.176], [2.973, 2.084, 6.859], [9.401, 7.377, 9.53], [0.846, 8.879, 5.213], [0.566, 5.891, 12.256], [8.918, 4.305, 6.202], [7.973, 0.866, 13.803], [3.582, 0.382, 24.723], [10.202, 7.379, 23.259], [6.068, 2.13, 22.959], [8.607, 5.655, 20.682], [6.066, 5.629, 22.966], [4.464, 7.392, 21.086], [5.76, 3.368, 16.848], [7.311, 7.232, 20.59], [4.719, 3.903, 21.18], [1.255, 9.889, 17.133], [0.816, 9.128, 22.967], [7.672, 3.95, 20.073], [0.814, 5.63, 22.973], [8.578, 9.132, 20.595], [7.576, 1.717, 18.78], [2.289, 2.13, 24.351], [3.618, 2.182, 20.69], [8.83, 3.878, 24.728], [8.791, 2.135, 22.764], [2.392, 0.601, 20.423], [9.943, 0.317, 21.062], [3.544, 2.137, 22.767], [7.454, 0.384, 20.894], [10.201, 3.88, 23.256], [6.059, 0.353, 19.363], [9.998, 3.983, 21.14], [0.507, 7.386, 18.994], [8.712, 2.023, 20.56], [6.066, 9.129, 22.964], [1.856, 8.623, 19.753], [9.804, 5.632, 19.0], [3.542, 9.128, 22.771], [3.58, 3.879, 24.726], [8.788, 5.629, 22.771], [2.288, 5.628, 24.356], [3.408, 9.302, 20.69], [6.319, 7.632, 17.063], [5.794, 7.443, 19.234], [2.288, 9.128, 24.354], [0.634, 4.05, 19.405], [8.83, 0.382, 24.718], [8.829, 7.38, 24.729], [7.537, 9.128, 24.352], [7.111, 5.879, 18.108], [10.205, 0.38, 23.251], [6.389, 3.878, 24.777], [3.539, 5.629, 22.769], [7.539, 2.13, 24.348], [3.579, 7.379, 24.724], [4.954, 0.38, 23.253], [6.391, 0.382, 24.777], [1.139, 3.878, 24.783], [3.541, 5.488, 20.579], [7.537, 5.628, 24.354], [7.235, 9.226, 18.93], [7.332, 3.606, 18.015], [1.142, 0.381, 24.777], [1.139, 7.382, 24.787], [6.389, 7.38, 24.78], [1.774, 5.9, 19.654], [4.818, 0.407, 21.138], [4.756, 2.018, 19.047], [4.951, 3.879, 23.252], [8.791, 9.126, 22.769], [2.285, 3.639, 20.441], [4.624, 5.87, 19.02], [0.817, 2.131, 22.964], [4.952, 7.377, 23.253], [10.246, 2.237, 19.221], [4.476, 1.992, 17.047], [9.915, 7.354, 21.056], [9.392, 9.088, 16.091], [3.738, 0.587, 15.25], [7.151, 6.634, 17.031], [5.617, 0.389, 17.255], [8.881, 3.835, 16.985], [2.123, 3.186, 17.005], [3.991, 4.847, 11.116], [9.445, 4.937, 13.999], [9.804, 9.032, 19.035], [1.181, 4.047, 17.246], [4.035, 9.953, 15.248], [4.694, 9.172, 19.182], [4.349, 8.85, 15.229], [0.586, 7.308, 16.907], [7.794, 1.003, 15.374], [4.476, 4.904, 12.375], [9.912, 5.357, 16.017], [1.093, 9.012, 14.629], [2.876, 3.214, 16.0], [0.816, 10.212, 12.894], [0.773, 0.236, 19.021], [7.504, 9.753, 16.536], [7.946, 6.457, 16.094]]}, "structure_after_r2SCAN": {"cell_angstrom": [10.5, 10.5, 30.0], "elements": "Si Si O O Si O O Si O Si Si Si O O O O Si Si O O O O Si O O O O O Si O Si O O O O O Si O Si O Si O O O O O O O O O Si O Si Si Si Si O Si O O O O O Si Si O O O O O O Si O Hf O Hf O O O O O O O O O Hf O Hf Hf O O O O O O Hf Hf O Hf Hf O O O O O O Hf Hf O Hf Hf Hf O O Hf O Hf O O Hf O Hf O O Hf Hf O Hf O O O O O O Hf O O O O Hf O Hf O O O C O O C O O O O C O O O O C Y O O Y Y Y O", "tags": "0110000100011010001011010101101001010110101110000001011100011110110101012221211111212112122112121111211222211121222122222222121122211122112211111111111111111111111111", "positions_angstrom": [[4.136, 7.156, 6.412], [6.512, 9.568, 12.098], [7.734, 2.133, 10.656], [8.192, 3.64, 8.731], [0.783, 10.255, 6.064], [3.46, 0.611, 9.096], [5.888, 6.121, 8.631], [4.142, 7.537, 12.044], [10.328, 5.417, 8.009], [1.398, 2.364, 6.558], [1.23, 7.497, 5.983], [9.402, 5.495, 12.418], [7.73, 9.0, 11.119], [1.045, 3.868, 6.134], [2.747, 0.494, 11.883], [9.166, 0.664, 8.929], [3.33, 0.616, 7.489], [4.938, 7.411, 9.028], [4.39, 6.126, 12.853], [4.761, 0.127, 6.95], [6.798, 2.113, 12.986], [8.797, 4.558, 11.236], [5.347, 4.935, 7.609], [4.182, 3.908, 13.077], [4.253, 4.158, 8.518], [7.139, 10.086, 13.507], [7.31, 9.97, 7.165], [1.349, 6.734, 9.974], [8.974, 7.976, 10.987], [4.71, 5.647, 6.293], [8.701, 3.326, 10.231], [0.608, 2.029, 7.939], [0.932, 1.259, 5.429], [1.036, 0.56, 10.113], [3.703, 7.352, 7.971], [2.709, 2.701, 10.233], [5.804, 9.42, 7.234], [5.295, 2.816, 10.669], [0.097, 9.042, 15.771], [8.168, 1.87, 6.784], [-0.002, 1.479, 9.3], [9.794, 10.191, 6.661], [5.907, 0.33, 11.283], [5.269, 8.586, 12.54], [2.525, 7.823, 12.15], [0.265, 6.257, 5.54], [1.03, 7.616, 7.613], [5.348, 8.243, 6.165], [2.071, 10.156, 7.083], [5.714, 8.797, 8.737], [7.937, 3.423, 7.157], [10.202, 2.744, 10.225], [8.584, 0.428, 7.408], [2.608, 1.067, 10.416], [4.031, 3.609, 10.06], [1.158, 7.218, 11.512], [6.418, 3.913, 6.98], [10.377, 4.962, 6.447], [2.784, 7.264, 5.556], [4.422, 7.384, 10.496], [0.02, 8.481, 11.506], [1.92, 2.485, 17.373], [9.36, 0.992, 12.961], [0.256, 6.779, 8.778], [6.368, 1.884, 11.44], [8.573, 6.862, 12.067], [2.973, 2.084, 6.859], [9.391, 7.443, 9.48], [0.846, 8.879, 5.213], [0.491, 5.956, 12.245], [8.918, 4.305, 6.202], [7.935, 1.123, 13.704], [3.187, 0.746, 24.254], [9.807, 7.744, 22.791], [5.673, 2.494, 22.49], [8.202, 6.006, 20.22], [5.671, 5.993, 22.498], [4.095, 7.755, 20.611], [5.345, 3.674, 16.342], [6.92, 7.593, 20.127], [4.339, 4.252, 20.705], [0.782, 10.166, 16.703], [0.422, 9.492, 22.498], [7.242, 4.32, 19.676], [0.419, 5.995, 22.504], [8.171, 9.48, 20.131], [7.137, 2.104, 18.378], [1.894, 2.495, 23.882], [3.26, 2.529, 20.205], [8.436, 4.243, 24.259], [8.396, 2.499, 22.295], [2.018, 0.965, 19.968], [9.541, 0.674, 20.611], [3.149, 2.501, 22.298], [7.048, 0.701, 20.409], [9.807, 4.244, 22.788], [5.675, 0.689, 18.842], [9.603, 4.358, 20.684], [0.124, 7.752, 18.648], [8.301, 2.368, 20.106], [5.672, 9.493, 22.495], [1.468, 9.014, 19.332], [9.399, 5.996, 18.532], [3.148, 9.492, 22.302], [3.185, 4.244, 24.257], [8.394, 5.993, 22.302], [1.893, 5.993, 23.887], [3.038, 9.679, 20.224], [5.829, 7.915, 16.577], [5.381, 7.795, 18.775], [1.893, 9.492, 23.886], [0.225, 4.397, 18.961], [8.436, 0.746, 24.249], [8.434, 7.744, 24.261], [7.142, 9.492, 23.883], [6.668, 6.224, 17.684], [9.81, 0.744, 22.782], [5.994, 4.243, 24.308], [3.144, 5.993, 22.301], [7.144, 2.495, 23.879], [3.184, 7.743, 24.256], [4.56, 0.744, 22.784], [5.997, 0.746, 24.308], [0.744, 4.242, 24.314], [3.147, 5.832, 20.116], [7.142, 5.992, 23.886], [6.827, 9.54, 18.424], [6.832, 3.968, 17.618], [0.747, 0.745, 24.309], [0.744, 7.746, 24.318], [5.994, 7.744, 24.311], [1.338, 6.256, 19.325], [4.456, 0.772, 20.654], [4.328, 2.32, 18.511], [4.556, 4.244, 22.783], [8.396, 9.49, 22.3], [1.936, 3.964, 19.868], [4.182, 6.236, 18.539], [0.422, 2.496, 22.495], [4.557, 7.742, 22.785], [9.84, 2.588, 18.808], [4.071, 2.29, 16.513], [9.523, 7.714, 20.603], [8.991, 9.055, 15.649], [3.016, 0.729, 15.014], [6.639, 6.905, 16.547], [5.272, 0.722, 16.695], [8.453, 4.148, 16.739], [1.695, 3.469, 16.541], [3.848, 4.916, 11.064], [9.261, 4.98, 13.887], [9.403, 9.4, 18.594], [0.777, 4.342, 16.843], [3.267, 10.081, 15.118], [4.282, 9.53, 18.682], [3.57, 8.976, 15.185], [0.297, 7.552, 16.598], [7.892, 1.269, 15.276], [4.137, 4.887, 12.39], [9.469, 5.718, 15.836], [0.795, 9.13, 14.304], [2.456, 3.559, 15.544], [0.693, 10.429, 12.676], [0.385, 0.614, 18.566], [7.145, 9.942, 16.051], [7.373, 6.638, 15.585]]}, "run_times": ["melt and quench of 2 cells with the learned potential PET-MAD, 64 runs (166 atoms): 2,106 to 6,745 s each on 4 vCPUs (AMD EPYC, Intel Xeon).", "r²SCAN relaxation, 125 runs (166 atoms): 161 to 999 s each on 16 vCPUs (AMD EPYC, Intel Xeon).", "HSE06 single point, 4 runs (166 atoms): 435 to 1,223 s each on 16 vCPUs (AMD EPYC, Intel Xeon)."]}